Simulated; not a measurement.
{"formula": "Bi2O2(SO4)", "space_group": "C2/c", "property": "quasiparticle band gap", "method": {"name": "G₀W₀ from r²SCAN, without phonons or spin–orbit coupling, but for the values that name the coupling", "program": "dft", "known_error": "In our tests on nine simple compounds of Tl, Pb or Bi, G₀W₀ from r²SCAN was 0.3 eV too wide on average with spin–orbit coupling."}, "notes": ["For the gap with spin–orbit coupling, each band edge is moved as the coupling moves it in r²SCAN.", "Excitons absorb light below this gap: by some tens of meV in a covalent semiconductor, by up to several tenths of an eV in an oxide, and by 1 to 4 eV where molecular ions or separate groups, such as NO₂⁻ or VO₄³⁻, hold them.", "The DFT code gives the quasiparticle levels, and our own scripts extrapolate them in plane waves and k-points and interpolate them onto a denser mesh of k-points.", "Coordinates of k are in the reciprocal axes of the conventional cell."], "values": {"band_gap_eV": 4.58, "gap_type": "indirect", "valence_top_at": "zone-boundary point k = (0.5, 0.5, 0)", "conduction_bottom_at": "Γ", "least_direct_gap_eV": 4.73, "least_direct_gap_at": "Γ", "numerical_error_eV": 0.1, "quasiparticle_weight_at_valence_top": 0.79, "quasiparticle_weight_at_conduction_bottom": 0.83, "gap_between_the_same_states_in_r²SCAN_eV": 3.34, "gap_between_the_same_states_with_bare_exchange_eV": 10.9, "band_gap_with_spin_orbit_eV": 3.95, "conduction_bottom_with_spin_orbit_at": "zone-boundary point k = (1, 0, 0)", "least_direct_gap_with_spin_orbit_eV": 4.35}, "structure": {"cell": {"a": 14.227, "b": 4.229, "c": 8.191, "beta": 106.66}, "sites": [["Bi", "8f", 0.1678, -0.0115, 0.0833], ["S", "4e", 0, 0.4499, 0.25], ["O", "8f", 0.0084, 0.246, 0.4006], ["O", "8f", 0.09, 0.3561, 0.7826], ["O", "8f", 0.248, 0.4735, 0.622]], "relaxed_in": "r²SCAN", "starting_structure": "a calculated one from the Open Quantum Materials Database"}, "ground_state": {"method": "r²SCAN", "program": "dft", "energy_above_hull_meV_per_atom": 0, "band_gap_eV": 3.34, "band_gap_with_spin_orbit_eV": 2.69, "magnetic_order": "none"}, "notes_on_the_results": {"notes": ["On 25 k-points, with the screening and the empty bands cut off at 100 eV, G₀W₀'s gap is an unconverged 4.09 eV. Extrapolating the mesh, from 12 and 25 points, changes that by −0.03 eV. Extrapolating the basis, by runs with harder PAW files and cutoffs of up to 260 eV on a coarser mesh, and by a remainder that is fitted to higher cutoffs in small cells, changes it by +0.52 eV. An edge lies between the mesh's points, where the correction is interpolated. The numerical error is about ±0.10 eV, mostly from the basis."]}, "run_times": {"this_property": ["G₀W₀@r²SCAN quasiparticle energies with their ground state, 4 runs (18 atoms): from 16 s (4 k-points, 608 bands, 100 eV screening cutoff) to 56 s (4 k-points, 1,224 bands, 165 eV screening cutoff) on 4 vCPUs (AMD EPYC), summing to 2.1 min.", "G₀W₀@r²SCAN quasiparticle energies with their ground state, 2 runs (18 atoms): 18 s (25 k-points, 608 bands, 100 eV screening cutoff) and 51 s (4 k-points, 2,335 bands, 260 eV screening cutoff) on 16 vCPUs (AMD EPYC).", "r²SCAN single point with band energies (18 atoms, 36 k-points, bands at 9 k-points): 11 s on 4 vCPUs (AMD EPYC).", "r²SCAN+SOC single point with band energies (18 atoms, 36 k-points, with a search for the band edges over many further k-points): 21 s on 16 vCPUs (AMD EPYC).", "Together these used 33 vCPU-minutes."]}}